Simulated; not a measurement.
{"formula": "MgGeO3", "space_group": "Pbca", "property": "phonon spectrum", "method": {"name": "harmonic phonons by finite displacements in r²SCAN", "program": "The DFT code for the forces and phonopy 4.13 for the interpolation, with our own scripts for the force constants and sums", "known_error": "In our tests of r²SCAN on insulators without moments, the highest optical frequency at Γ, without any longitudinal shift, was typically 1.3% from the measured one (91 crystals) and the entropy at 298 K 1.2% (62), with nine in ten within about 6 and 4%, but one soft polar mode was 30% too low."}, "notes": ["The force constants are from frozen waves at 8 distinct wavevectors, on a superlattice that is at least 10 Å across.", "The LO–TO splitting is from Born charges and ε∞ found by perturbation theory with r²SCAN.", "The optical frequencies at Γ are without the shift of the longitudinal modes.", "The sums over the modes are given whether or not the crystal survives to each temperature, and leave out anharmonicity and thermal expansion.", "An instability between the calculated wavevectors could be missed, as could a weak one to a uniform strain.", "The Debye temperature is that of a Debye spectrum with the same mean frequency, and can lie far from the usual one, which rests on the sound waves.", "The dispersion's lines are in the reciprocal axes of the conventional cell, and run from Γ up to the wave that doubles the primitive cell. A point with * is interpolated, which is least sure for the lowest branches, and can make a real mode imaginary. At ζ = 0 the longitudinal modes have their shift for that direction. Only the lowest and the highest modes are listed, and … stands for the rest.", "Wavevectors q are in the reciprocal axes of the conventional cell.", "The remaining notes are on the crystal's structure and ground state.", "A real form can lie above another if it is made at high pressure or temperature. DFT can also misrank two forms, as r²SCAN puts rutile above anatase, and hcp Co above bcc.", "The gap in r²SCAN is typically 20 to 30% too narrow, by our tests."], "caution": "The crystal's structure or ground state is in some doubt; see the notes after the results.", "structure": {"cell": {"a": 5.344, "b": 18.852, "c": 8.947}, "sites": [["Mg", "8c", 0.1506, 0.1233, 0.1569], ["Mg", "8c", 0.1583, 0.1222, 0.5115], ["Ge", "8c", 0.0406, 0.7293, 0.6547], ["Ge", "8c", 0.1939, 0.0278, 0.8398], ["O", "8c", 0.0195, 0.6791, 0.1596], ["O", "8c", 0.0335, 0.6871, 0.4853], ["O", "8c", 0.1283, 0.5557, 0.678], ["O", "8c", 0.1616, 0.1931, 0.7085], ["O", "8c", 0.1696, 0.5696, 0.988], ["O", "8c", 0.184, 0.5647, 0.3379]], "relaxed_in": "r²SCAN", "starting_structure": "a calculated one from the Materials Project"}, "values": {"has_imaginary_modes": false, "highest_frequency_cm-1": 921, "optical_frequencies_at_gamma_cm-1": [59, 65, 66, 67, 87, 101, 104, 104, 108, 110, 112, 116, 118, 119, 121, 122, 129, 143, 145, 145, 152, 154, 156, 156, 158, 164, 164, 179, 179, 181, 181, 182, 187, 187, 190, 190, 190, 198, 200, 202, 203, 205, 206, 208, 212, 212, 213, 222, 223, 230, 232, 233, 234, 234, 237, 238, 238, 243, 245, 248, 248, 250, 252, 253, 256, 257, 257, 260, 260, 265, 268, 268, 270, 270, 273, 274, 276, 282, 282, 283, 288, 288, 291, 294, 295, 298, 299, 302, 304, 312, 313, 316, 316, 317, 318, 319, 326, 328, 330, 330, 331, 331, 334, 335, 335, 336, 341, 344, 344, 346, 353, 359, 359, 362, 362, 363, 365, 367, 369, 370, 371, 373, 377, 378, 381, 383, 386, 386, 390, 391, 398, 398, 400, 405, 406, 407, 407, 409, 414, 417, 418, 418, 418, 421, 423, 423, 424, 428, 429, 436, 437, 438, 443, 445, 445, 449, 451, 454, 458, 458, 461, 464, 464, 472, 476, 477, 479, 481, 484, 484, 487, 491, 495, 532, 537, 542, 544, 545, 549, 550, 551, 569, 570, 571, 571, 581, 583, 596, 597, 695, 695, 696, 696, 721, 721, 732, 732, 756, 768, 769, 769, 769, 773, 775, 778, 779, 782, 784, 784, 787, 789, 793, 811, 817, 826, 829, 831, 834, 837, 841, 846, 852, 854, 855, 856, 858, 861, 866, 866, 871, 888, 889, 893, 894, 901, 915, 920], "highest_longitudinal_frequency_at_gamma_cm-1": 921, "frequencies_at_zone_boundary_cm-1": {"q = (0, 1/2, 0)": [33, 33, 35, 35, 62, 62, 84, 84, 89, 89, 101, 101, 115, 115, 117, 117, 119, 119, 128, 128, 144, 144, 154, 154, 159, 159, 162, 162, 162, 162, 173, 173, 180, 180, 182, 182, 187, 187, 195, 195, 198, 198, 202, 202, 205, 205, 216, 216, 217, 217, 220, 220, 226, 226, 231, 231, 236, 236, 240, 240, 242, 242, 248, 248, 248, 248, 253, 253, 263, 263, 264, 264, 265, 265, 269, 269, 274, 274, 279, 279, 285, 285, 286, 286, 290, 290, 298, 298, 299, 299, 300, 300, 313, 313, 317, 317, 320, 320, 322, 322, 326, 326, 333, 333, 334, 334, 335, 335, 343, 343, 343, 343, 353, 353, 356, 356, 361, 361, 365, 365, 367, 367, 372, 372, 373, 373, 384, 384, 385, 385, 390, 390, 393, 393, 401, 401, 407, 407, 407, 407, 412, 412, 414, 414, 420, 420, 424, 424, 425, 425, 427, 427, 441, 441, 442, 442, 445, 445, 449, 449, 454, 454, 466, 466, 466, 466, 475, 475, 478, 478, 482, 482, 490, 490, 493, 493, 540, 540, 544, 544, 550, 550, 550, 550, 570, 570, 571, 571, 582, 582, 597, 597, 695, 695, 696, 696, 721, 721, 732, 732, 769, 769, 770, 770, 771, 771, 780, 780, 782, 782, 788, 788, 788, 788, 815, 815, 828, 828, 829, 829, 840, 840, 846, 846, 853, 853, 855, 855, 860, 860, 868, 868, 889, 889, 894, 894, 895, 895, 919, 919], "q = (0, 0, 1/2)": [69, 69, 72, 72, 82, 82, 85, 85, 97, 97, 98, 98, 107, 107, 112, 112, 118, 118, 129, 129, 149, 149, 155, 155, 161, 161, 165, 165, 167, 167, 172, 172, 180, 180, 186, 186, 188, 188, 189, 189, 192, 192, 200, 200, 204, 204, 209, 209, 217, 217, 224, 224, 225, 225, 227, 227, 233, 233, 238, 238, 244, 244, 248, 248, 251, 251, 253, 253, 254, 254, 255, 255, 265, 265, 267, 267, 271, 271, 273, 273, 285, 285, 286, 286, 291, 291, 291, 291, 295, 295, 305, 305, 306, 306, 312, 312, 326, 326, 328, 328, 332, 332, 335, 335, 336, 336, 341, 341, 344, 344, 347, 347, 349, 349, 355, 355, 356, 356, 360, 360, 366, 366, 370, 370, 376, 376, 378, 378, 386, 386, 389, 389, 391, 391, 401, 401, 402, 402, 408, 408, 411, 411, 415, 415, 416, 416, 424, 424, 436, 436, 438, 438, 438, 438, 441, 441, 453, 453, 456, 456, 457, 457, 461, 461, 472, 472, 476, 476, 480, 480, 485, 485, 493, 493, 504, 504, 528, 528, 538, 538, 550, 550, 552, 552, 570, 570, 571, 571, 591, 591, 594, 594, 696, 696, 696, 696, 726, 726, 735, 735, 761, 761, 768, 768, 775, 775, 775, 775, 781, 781, 785, 785, 788, 788, 801, 801, 816, 816, 823, 823, 839, 839, 839, 839, 856, 856, 856, 856, 867, 867, 875, 875, 891, 891, 892, 892, 909, 909, 916, 916], "q = (0, 1/2, 1/2)": [71, 71, 71, 71, 79, 79, 79, 79, 104, 104, 104, 104, 110, 110, 110, 110, 120, 120, 120, 120, 151, 151, 151, 151, 165, 165, 165, 165, 169, 169, 169, 169, 184, 184, 184, 184, 189, 189, 189, 189, 195, 195, 195, 195, 204, 204, 204, 204, 222, 222, 222, 222, 230, 230, 230, 230, 235, 235, 235, 235, 246, 246, 246, 246, 250, 250, 250, 250, 254, 254, 254, 254, 265, 265, 265, 265, 274, 274, 274, 274, 287, 287, 287, 287, 290, 290, 290, 290, 302, 302, 302, 302, 307, 307, 307, 307, 327, 327, 327, 327, 335, 335, 335, 335, 338, 338, 338, 338, 346, 346, 346, 346, 348, 348, 348, 348, 359, 359, 359, 359, 369, 369, 369, 369, 377, 377, 377, 377, 388, 388, 388, 388, 393, 393, 393, 393, 405, 405, 405, 405, 414, 414, 414, 414, 421, 421, 421, 421, 436, 436, 436, 436, 440, 440, 440, 440, 455, 455, 455, 455, 460, 460, 460, 460, 473, 473, 473, 473, 483, 483, 483, 483, 497, 497, 497, 497, 535, 535, 535, 535, 551, 551, 551, 551, 570, 570, 570, 570, 593, 593, 593, 593, 696, 696, 696, 696, 730, 730, 730, 730, 766, 766, 766, 766, 775, 775, 775, 775, 784, 784, 784, 784, 793, 793, 793, 793, 820, 820, 820, 820, 839, 839, 839, 839, 856, 856, 856, 856, 871, 871, 871, 871, 891, 891, 891, 891, 912, 912, 912, 912], "q = (1/2, 0, 0)": [104, 104, 110, 110, 113, 113, 114, 114, 125, 125, 129, 129, 133, 133, 138, 138, 140, 140, 148, 148, 155, 155, 162, 162, 167, 167, 168, 168, 175, 175, 183, 183, 185, 185, 188, 188, 188, 188, 193, 193, 198, 198, 208, 208, 213, 213, 213, 213, 215, 215, 218, 218, 220, 220, 221, 221, 228, 228, 236, 236, 237, 237, 238, 238, 241, 241, 252, 252, 253, 253, 254, 254, 257, 257, 264, 264, 266, 266, 267, 267, 273, 273, 275, 275, 282, 282, 285, 285, 291, 291, 298, 298, 300, 300, 300, 300, 314, 314, 317, 317, 323, 323, 327, 327, 330, 330, 336, 336, 337, 337, 341, 341, 346, 346, 355, 355, 357, 357, 358, 358, 362, 362, 366, 366, 373, 373, 374, 374, 378, 378, 380, 380, 384, 384, 389, 389, 393, 393, 397, 397, 405, 405, 412, 412, 416, 416, 417, 417, 426, 426, 434, 434, 443, 443, 446, 446, 446, 446, 454, 454, 462, 462, 466, 466, 477, 477, 477, 477, 495, 495, 502, 502, 510, 510, 525, 525, 546, 546, 548, 548, 552, 552, 554, 554, 580, 580, 586, 586, 592, 592, 594, 594, 716, 716, 718, 718, 719, 719, 723, 723, 761, 761, 763, 763, 780, 780, 780, 780, 786, 786, 795, 795, 800, 800, 805, 805, 826, 826, 827, 827, 833, 833, 835, 835, 854, 854, 854, 854, 871, 871, 871, 871, 886, 886, 886, 886, 892, 892, 895, 895], "q = (1/2, 1/2, 0)": [107, 107, 107, 107, 113, 113, 113, 113, 128, 128, 128, 128, 135, 135, 135, 135, 144, 144, 144, 144, 162, 162, 162, 162, 166, 166, 166, 166, 174, 174, 174, 174, 188, 188, 188, 188, 191, 191, 191, 191, 205, 205, 205, 205, 212, 212, 212, 212, 216, 216, 216, 216, 222, 222, 222, 222, 229, 229, 229, 229, 238, 238, 238, 238, 246, 246, 246, 246, 253, 253, 253, 253, 259, 259, 259, 259, 271, 271, 271, 271, 272, 272, 272, 272, 281, 281, 281, 281, 295, 295, 295, 295, 302, 302, 302, 302, 318, 318, 318, 318, 322, 322, 322, 322, 330, 330, 330, 330, 339, 339, 339, 339, 352, 352, 352, 352, 357, 357, 357, 357, 366, 366, 366, 366, 370, 370, 370, 370, 381, 381, 381, 381, 387, 387, 387, 387, 393, 393, 393, 393, 408, 408, 408, 408, 421, 421, 421, 421, 428, 428, 428, 428, 439, 439, 439, 439, 456, 456, 456, 456, 468, 468, 468, 468, 471, 471, 471, 471, 498, 498, 498, 498, 519, 519, 519, 519, 548, 548, 548, 548, 552, 552, 552, 552, 583, 583, 583, 583, 593, 593, 593, 593, 717, 717, 717, 717, 721, 721, 721, 721, 762, 762, 762, 762, 779, 779, 779, 779, 791, 791, 791, 791, 803, 803, 803, 803, 828, 828, 828, 828, 833, 833, 833, 833, 854, 854, 854, 854, 871, 871, 871, 871, 886, 886, 886, 886, 894, 894, 894, 894], "q = (1/2, 0, 1/2)": [113, 113, 113, 113, 115, 115, 115, 115, 125, 125, 125, 125, 133, 133, 133, 133, 147, 147, 147, 147, 150, 150, 150, 150, 159, 159, 159, 159, 179, 179, 179, 179, 192, 192, 192, 192, 202, 202, 202, 202, 208, 208, 208, 208, 211, 211, 211, 211, 220, 220, 220, 220, 225, 225, 225, 225, 231, 231, 231, 231, 238, 238, 238, 238, 247, 247, 247, 247, 252, 252, 252, 252, 257, 257, 257, 257, 271, 271, 271, 271, 274, 274, 274, 274, 280, 280, 280, 280, 294, 294, 294, 294, 300, 300, 300, 300, 317, 317, 317, 317, 319, 319, 319, 319, 328, 328, 328, 328, 346, 346, 346, 346, 350, 350, 350, 350, 359, 359, 359, 359, 365, 365, 365, 365, 368, 368, 368, 368, 376, 376, 376, 376, 383, 383, 383, 383, 390, 390, 390, 390, 400, 400, 400, 400, 423, 423, 423, 423, 438, 438, 438, 438, 443, 443, 443, 443, 455, 455, 455, 455, 464, 464, 464, 464, 480, 480, 480, 480, 497, 497, 497, 497, 513, 513, 513, 513, 548, 548, 548, 548, 555, 555, 555, 555, 584, 584, 584, 584, 590, 590, 590, 590, 717, 717, 717, 717, 721, 721, 721, 721, 765, 765, 765, 765, 774, 774, 774, 774, 791, 791, 791, 791, 802, 802, 802, 802, 825, 825, 825, 825, 834, 834, 834, 834, 858, 858, 858, 858, 867, 867, 867, 867, 891, 891, 891, 891, 892, 892, 892, 892], "q = (1/2, 1/2, 1/2)": [114, 114, 114, 114, 114, 114, 114, 114, 126, 126, 126, 126, 130, 130, 130, 130, 147, 147, 147, 147, 152, 152, 152, 152, 160, 160, 160, 160, 172, 172, 172, 172, 196, 196, 196, 196, 204, 204, 204, 204, 208, 208, 208, 208, 214, 214, 214, 214, 215, 215, 215, 215, 225, 225, 225, 225, 232, 232, 232, 232, 238, 238, 238, 238, 248, 248, 248, 248, 253, 253, 253, 253, 255, 255, 255, 255, 265, 265, 265, 265, 274, 274, 274, 274, 288, 288, 288, 288, 292, 292, 292, 292, 299, 299, 299, 299, 314, 314, 314, 314, 321, 321, 321, 321, 334, 334, 334, 334, 336, 336, 336, 336, 356, 356, 356, 356, 359, 359, 359, 359, 364, 364, 364, 364, 367, 367, 367, 367, 379, 379, 379, 379, 380, 380, 380, 380, 394, 394, 394, 394, 397, 397, 397, 397, 424, 424, 424, 424, 435, 435, 435, 435, 448, 448, 448, 448, 450, 450, 450, 450, 471, 471, 471, 471, 474, 474, 474, 474, 501, 501, 501, 501, 511, 511, 511, 511, 550, 550, 550, 550, 553, 553, 553, 553, 584, 584, 584, 584, 590, 590, 590, 590, 717, 717, 717, 717, 721, 721, 721, 721, 765, 765, 765, 765, 774, 774, 774, 774, 792, 792, 792, 792, 801, 801, 801, 801, 826, 826, 826, 826, 833, 833, 833, 833, 858, 858, 858, 858, 867, 867, 867, 867, 891, 891, 891, 891, 891, 891, 891, 891]}, "dispersion_cm-1": {"(ζ, 0, 0)": {"ζ = 0": [0, 0, 0, 59, 65, 66, 67, 87, 101, 104, 105, 108, 110, 112, 116, 118, 119, "…", 893, 894, 909, 915, 920], "ζ = 1/4*": [57, 59, 84, 85, 88, 94, 103, 106, 118, 121, 121, 126, 127, 127, 131, "…", 892, 893, 894, 900, 911], "ζ = 1/2": [104, 104, 110, 110, 113, 113, 113, 113, 125, 125, 129, 129, 133, 133, 138, 138, 140, 140, 148, 148, 155, 155, 162, 162, 167, 167, 168, 168, 175, 175, "…", 871, 871, 886, 886, 886, 886, 892, 892, 895, 895]}, "(0, ζ, 0)": {"ζ = 0": [0, 0, 0, 59, 65, 66, 67, 87, 101, 104, 104, 108, 110, 112, 116, 118, 119, "…", 893, 894, 901, 915, 921], "ζ = 1/4*": [17, 18, 32, 48, 52, 75, 79, 87, 91, 97, 102, 104, 111, 114, 117, "…", 893, 894, 899, 916, 921], "ζ = 1/2": [33, 33, 35, 35, 62, 62, 84, 84, 89, 89, 101, 101, 115, 115, 117, 117, 119, 119, 128, 128, 144, 144, 154, 154, 159, 159, 162, 162, 162, 162, 173, 173, "…", 868, 868, 889, 889, 894, 894, 895, 895, 919, 919]}, "(0, 0, ζ)": {"ζ = 0": [0, 0, 0, 59, 65, 66, 67, 87, 101, 104, 104, 108, 110, 112, 116, 118, 119, "…", 894, 901, 912, 915, 920], "ζ = 1/4*": [37, 37, 58, 70, 74, 74, 75, 87, 99, 102, 103, 105, 106, 107, 116, "…", 893, 904, 913, 914, 919], "ζ = 1/2": [69, 69, 72, 72, 82, 82, 85, 85, 97, 97, 98, 98, 107, 107, 111, 111, 118, 118, 129, 129, 149, 149, 155, 155, 161, 161, 165, 165, 167, 167, "…", 875, 875, 891, 891, 892, 892, 909, 909, 916, 916]}}, "density_of_states": {"bin_width_cm-1": 50, "percent_of_modes": [0, 2, 6, 9, 10, 10, 9, 11, 8, 6, 3, 5, 0, 0, 3, 6, 4, 6, 1]}, "mean_frequency_cm-1": 417, "mean_frequency_by_element_cm-1": {"Mg": 321, "Ge": 302, "O": 487}, "debye_temperature_of_the_mean_frequency_K": 799, "widest_gap_cm-1": 96, "branch_groups": [{"branches": 184, "range_cm-1": [0, 557], "kinetic_energy_percent": {"O": 52, "Mg": 26, "Ge": 22}}, {"branches": 8, "range_cm-1": [569, 599], "kinetic_energy_percent": {"O": 80, "Ge": 17}}, {"branches": 8, "range_cm-1": [695, 741], "kinetic_energy_percent": {"O": 88, "Ge": 11}}, {"branches": 40, "range_cm-1": [756, 921], "kinetic_energy_percent": {"O": 88, "Ge": 11}}], "zero_point_energy_meV_per_atom": 77.5, "vibrational_free_energy_meV_per_atom": {"50 K": 77, "100 K": 77, "200 K": 70, "298 K": 57, "600 K": -18, "1000 K": -171}, "vibrational_entropy_J_per_K_mol_atoms": {"50 K": 0.6, "100 K": 3.0, "200 K": 9.8, "298 K": 16.1, "600 K": 30.4, "1000 K": 42.4}, "isochoric_heat_capacity_J_per_K_mol_atoms": {"50 K": 1.6, "100 K": 6.1, "200 K": 13.6, "298 K": 17.8, "600 K": 22.5, "1000 K": 24.0}, "isochoric_specific_heat_at_298_K_J_per_g_K": 0.613, "mean_on_site_force_constant_N_per_m": {"Mg": 165, "Ge": 597, "O": 277}, "rms_displacement_along_one_axis_at_298_K_Å": {"Mg": 0.075, "Ge": 0.063, "O": 0.079}, "rms_displacement_along_one_axis_at_0_K_Å": {"Mg": 0.05, "Ge": 0.034, "O": 0.055}, "rms_displacement_by_axis_at_298_K_Å": {"Mg": {"a": 0.071, "b": 0.079, "c": 0.076}, "Ge": {"a": 0.063, "b": 0.06, "c": 0.066}, "O": {"a": 0.077, "b": 0.08, "c": 0.081}}}, "measured": ["Measured: highest zone-centre phonon 903 cm⁻¹ (powder, micro-Raman spectroscopy).", "Measured on MgGeO3 (phase not stated): standard entropy 70.5 J/(mol K) (298 K)."], "ground_state": {"method": "r²SCAN", "program": "dft", "energy_above_hull_meV_per_atom": 6, "magnetic_order": "none"}, "notes_on_the_results": {"notes": ["The zone's boundary is listed only where a wave doubles the cell. The softest mode there has 51% of its kinetic energy on Ge, 33% on O and 16% on Mg, and moves the atoms mostly along a.", "The remaining notes are on the crystal's structure and ground state.", "The crystal lies 6 meV per atom above another structure of this formula, a measured one (COD 9000963) in space group C2/c."]}, "run_times": {"this_property": ["r²SCAN single point, 271 runs: from 20 s (80 atoms, 32 k-points) to 5.2 min (160 atoms, 16 k-points) on 16 vCPUs, summing to 11 h.", "r²SCAN DFPT permittivity and Born charges with their ground state (80 atoms, 12 k-points, further k-points of its own for the field's response): 1.8 min on 16 vCPUs (AMD EPYC).", "phonopy, phonon spectrum and thermal properties from given force constants (80 atoms): 22 s on 4 vCPUs (AMD EPYC).", "phonopy, phonon density of states from given force constants (80 atoms): 6 s on 4 vCPUs (AMD EPYC).", "phonopy, phonon dispersion from given force constants (80 atoms): 4 s on 4 vCPUs (AMD EPYC).", "Together these used 178 vCPU-hours."]}}